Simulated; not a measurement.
{"material": "amorphous Ge₆₁Ti₃₉ oxide", "nominal_atomic_percent": {"Ge": 20.33, "O": 66.67, "Ti": 13.0}, "how_its_cells_were_made": "The learned potential PET-MAD-S 1.6 cooled 6 melts of about 100 atoms (starting temperature 3200 to 3700 K) at 69 to 82 K/ps, with its pressure corrected to DFT's, to 45% of their starting temperature, and then to 300 K in a few ps. VASP, in r²SCAN+rVV10 without spin, then relaxed each glass's atoms and volume at 0 K. Springs kept the hot anions from pairing. So fast a quench leaves more disorder than a real glass has, and the composition may really crystallise or unmix.", "cells": 6, "density": {"method": "The volume that VASP's r²SCAN+rVV10 gave after the learned potential's quench.", "known_error": "It was 4% from the measured density (root mean square) in 45 oxide glasses and dense films.", "g_per_cm3": 3.74}, "thermal_conductivity": {"method": "Calculated by the harmonic theory of Allen and Feldman, in r²SCAN+rVV10 without spin, by our plane-wave PAW DFT code. That relaxed each cell's atoms again at its volume, to 0.003 eV/Å, and found its force constants by perturbation theory, at 500 eV and Γ. They were interpolated to 4×4×4 wavevectors, with the long-ranged forces of the Born charges. A mode's diffusivity sums its couplings to the others by the heat flux, and we gave that sum's delta function a Gaussian's standard deviation of 1.1 to 1.2 meV, which is four spacings of the lower half of the modes. The modes have Bose–Einstein statistics, and the structure is frozen at every temperature. Anharmonicity, the long free paths of sound waves, any electrons' heat and a film's interfaces are left out.", "known_error": "It usually reads low, and it failed its check on films. For about 55 bulk oxide glasses at room temperature, it gave a median 0.8 of the measured value, and 0.65 to 1.1 for eight in ten. About a quarter of those were measured as diffusivities, which we multiplied by our own heat capacities. For 19 oxide and nitride films the median was 0.8 too, but that range was 0.5 to 1.6, and it predicted the changes between one laboratory's films no better than assuming none. In–Zn and In–Ga–Zn oxides read 0.45 to 0.75, and no oxide of Hf or Zr could be checked. Other temperatures are nearly unchecked, and the cold values can be much lower still, as Si₃N₄'s was at 100 K.", "numerical_tests": "In tests on three to fourteen oxide cells each, other k-points, a higher cutoff or HSE06 moved the value at 300 K by under 2%. Twice the atoms moved Al₂O₃'s by 2%, and SiO₂'s by −1 ± 8%. VASP's force constants, with our own sum, agreed within 3% in two cells.", "at_300_k_w_per_m_k": 0.739, "its_standard_error_over_the_cells": 0.02, "by_cell_at_300_k_w_per_m_k": {"1": 0.732, "2": 0.697, "3": 0.717, "4": 0.769, "5": 0.797, "6": 0.723}, "thermal_diffusivity_at_300_k_mm2_per_s": 0.354, "by_temperature_w_per_m_k": {"100 K": 0.412, "150 K": 0.543, "200 K": 0.631, "250 K": 0.693, "300 K": 0.739, "400 K": 0.801, "500 K": 0.837, "600 K": 0.861}}, "minimum_thermal_conductivity": {"method": "Cahill and Pohl's formula, for comparison, with the speeds of sound from Voigt's averages of VASP's r²SCAN+rVV10 elastic constants. For those a learned potential proposed how the ions follow a strain.", "known_error": "For about 75 oxides and nitrides, the value at 300 K was a median 1.0 times the measured one, and 0.7 to 1.6 for eight in ten. Such cells' Young's moduli average about a fifth under the measured ones, so the speeds are probably a tenth low.", "longitudinal_and_transverse_speeds_km_per_s": [4.48, 2.54], "at_300_k_w_per_m_k": 0.84, "at_high_temperature_w_per_m_k": 0.91}, "thermodynamics": {"method": "Our harmonic sums over the same r²SCAN+rVV10 modes of our DFT code, at constant volume.", "known_error": "They weren't checked against measurements. They leave out anharmonicity, expansion, the glass transition and the configurational entropy.", "heat_capacity_j_per_g_k": {"100 K": 0.231, "150 K": 0.344, "200 K": 0.433, "250 K": 0.503, "300 K": 0.558, "400 K": 0.633, "500 K": 0.678, "600 K": 0.707}, "vibrational_entropy_at_300_k_j_per_k_and_mole_of_atoms": 18.6, "zero_point_energy_mev_per_atom": 77.9}, "vibrations": {"method": "Our sums over the same harmonic r²SCAN+rVV10 modes and Allen–Feldman diffusivities of our DFT code, with the cells pooled. A participation ratio is 1 where all atoms share a mode's energy equally.", "known_error": "They weren't checked against measurements. In four cells of various glasses, VASP's wavenumbers agreed within about 5 cm⁻¹ (root mean square). So small a cell describes the lowest band poorly, and overstates a localised mode's participation ratio.", "columns": ["per cent of the modes", "their mean diffusivity in mm²/s", "per cent of the conductivity at 300 K", "their mean participation ratio at Γ", "per cent of the infrared intensity at Γ, by the Born charges of every cell"], "by_wavenumber_per_cm": {"0 to 100": [8.8, 0.656, 22.8, 0.41, 0.4], "100 to 200": [16.4, 0.473, 29.7, 0.46, 2.1], "200 to 300": [18.2, 0.361, 23.3, 0.46, 8.8], "300 to 400": [11.9, 0.243, 9.4, 0.39, 7.6], "400 to 500": [8.7, 0.164, 3.9, 0.26, 9.1], "500 to 600": [11.0, 0.175, 4.5, 0.27, 14.3], "600 to 700": [5.1, 0.158, 1.6, 0.14, 13.3], "700 to 800": [6.3, 0.178, 1.6, 0.16, 20.9], "800 to 900": [6.9, 0.24, 1.9, 0.2, 17.5], "900 to 1000": [5.9, 0.221, 1.2, 0.14, 5.5], "1000 to 1100": [0.6, 0.079, 0.0, 0.05, 0.7]}}, "dielectric_response": {"method": "Perturbation theory in r²SCAN+rVV10 by our DFT code, on a shifted 2×2×2 mesh, with the ions' part from the harmonic modes at Γ. One soft mode can dominate that part in a cell, so these are medians over every cell.", "known_error": "These weren't themselves checked against measurements. In 356 oxide cells both constants were a median 2% above those of a method in VASP, whose static constant erred by about 25% against measured oxides. That one was 1.6 to 1.8 times too high for five of nine films with much La or Zr, and only 0.4 to 0.6 of the four highest measured constants, those of Nb₂O₅, SrTa₂O₆, LaLuO₃ and a bismuth borate.", "electronic_dielectric_constant": 3.43, "static_dielectric_constant": 10.1, "mean_born_charges_e": {"Ge": 3.7, "O": -1.98, "Ti": 4.45}}, "run_times": ["r²SCAN+rVV10 relaxation, perturbation theory with a field and Allen–Feldman sums in our DFT code, 6 runs (99 to 102 atoms): 601 to 845 s each on 16 vCPUs (AMD EPYC)."]}